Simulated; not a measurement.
{"formula": "InP", "space_group": "F-43m", "property": "point defect", "of": {"defect": "Al on In's site"}, "method": {"name": "DD-RSH-CAM supercell at one k-point, with the atoms relaxed from where r²SCAN+rVV10 left them after a search in PBEsol, and corrected for its size, with r²SCAN+rVV10's changes of energy in a larger supercell of 128 atoms", "program": "VASP 6.6.1, with our DFT code for the band gap and the permittivities, and pydefect 0.10.1 for the correction", "known_error": "This sort of defect wasn't checked systematically, but donors' levels deeper than 0.1 eV were 0.4 eV from measured ones on average, and anion vacancies' 0.2 eV; those tests had no larger supercell and no relaxation in the hybrid. This method failed a later check on impurities of many sorts, though it would have passed without the cases in Ge. It missed 6 of 24 measured levels, and we allowed at most a fifth. With each missed one put at a band edge, it was off by 19% of the gap on average, and a guess of mid-gap by 28%. That leaves out 82 more, which it hadn't settled or hadn't been run for. Of the 17 in hosts other than Ge it missed 3, and was off by 14%, against that guess's 25%."}, "notes": ["Charges from +2 to −2 were calculated, in a supercell of 54 atoms whose images lie 12.5 Å apart. There, at one mean-value k-point, away from Γ, VASP relaxed 17 defect structures with PBEsol, and then, with r²SCAN+rVV10, the best at each charge that the defect held. A relaxation stops, often at its first step in the second functional, once it is predicted to gain under 4 meV more in the first or 8 meV in the second, and that gain is counted. One that runs out of steps may have up to 50 meV left. The size correction (after Kumagai and Oba) uses a static permittivity of 12.5.", "An electron that might trap itself beside it wasn't sought. Only the nearest neighbours are listed, so longer bonds may be left out."], "caution": "The crystal's structure or ground state is in some doubt; see the notes after the results.", "structure": {"cell": {"a": 5.886}, "sites": [["In", "4a", 0, 0, 0], ["P", "4c", 0.25, 0.25, 0.25]], "relaxed_in": "r²SCAN+rVV10", "starting_structure": "a measured one from the Crystallography Open Database"}, "values": {"host_band_gap_eV": 1.46, "stable_charges": [0], "transition_levels": []}, "ground_state": {"method": "r²SCAN+rVV10", "program": "our DFT code", "energy_above_hull_meV_per_atom": 0, "magnetic_order": "none"}, "notes_on_the_results": {"notes": ["VASP then relaxed the perfect cell and two of the defect's structures in DD-RSH-CAM, on the same lattice but without dispersion forces. The perfect cell's atoms hardly moved. The valence-band top is the perfect cell's highest level, moved by r²SCAN's step from its k-point to the true top, and the gap of 1.5 eV is DD-RSH-CAM's by our DFT code. DD-RSH-CAM's share of exact exchange falls from 100% at short range to 10% at long range, which is the inverse of the crystal's electronic permittivity, and is half way between at 0.4 Å.", "With r²SCAN+rVV10, VASP also relaxed the states that are stable or nearly so in a larger supercell, of 128 atoms whose images lie 16.6 Å apart, and corrected them likewise. That changed their energies by −0.03 eV at 0. DD-RSH-CAM wasn't run in that cell, and its energies at those charges are given the same changes.", "The defect is neutral at every Fermi level, with no level found in the gap. No positive state was found to be stable in the gap. No negative state was found to be stable in the gap.", "Counting from the valence-band top, the study from r²SCAN+rVV10's energies, in HSE06's gap of 1.4 eV, has no level in the gap.", "At a charge of 0, it has 4 P at 2.40 Å, where In had 4 P at 2.55 Å.", "The defect's own relaxation in DD-RSH-CAM gained 0.01 eV at +2 and 0.01 eV at 0.", "The functionals r²SCAN+rVV10, HSE06 and DD-RSH-CAM agree that this defect stays neutral, with no donor or acceptor level. These results aren't independent: each hybrid starts from r²SCAN+rVV10's structures and spins and tries no other charge, and r²SCAN+rVV10 takes HSE06's band edges.", "Across a series of dopants on In's site in this crystal, r²SCAN+rVV10, HSE06 and DD-RSH-CAM mostly agree on the trend of the levels that all three give as values. Among 12 dopants, 31 pairs of those levels have the same charges and lie at least 5% of the gap apart in some functional, and all three put 28 of these pairs in the same order. That leaves out any level that one of them doesn't settle, on which they may agree less. On whether a dopant can turn positive, negative, both or neither anywhere in the gap, they agree for 19 of the 21 whose stable charges all three give.", "The remaining notes are on the crystal's structure and ground state.", "At its size, the gap in r²SCAN+rVV10 is typically 20 to 40% too narrow, by our tests, and can be under half the real one."]}, "run_times": {"this_property": ["Our DFT code, r²SCAN DFPT permittivity and Born charges with their ground state (2 atoms, 432 k-points, 2,000-point k-mesh for the density and further k-points of its own for the field's response): 9 s on 4 vCPUs (Intel Xeon).", "Our DFT code, RPA@r²SCAN dielectric matrix at one q-point with its ground state (2 atoms, 2×2×2 k-mesh, 458 empty bands, 150 eV screening cutoff): 2 s on 4 vCPUs (AMD EPYC).", "Our DFT code, DD-RSH-CAM single point (2 atoms, 7×7×7 k-mesh): 8 s on 16 vCPUs (AMD EPYC).", "Our DFT code, DD-RSH-CAM's screened stand-in single point with band energies (2 atoms, 7×7×7 k-mesh, bands at 2 k-points): 17 s on 16 vCPUs (AMD EPYC).", "Our DFT code, r²SCAN single point, 2 runs (2 atoms): 2 s (6×6×6 k-mesh) and 3 s (9×9×9 k-mesh) on 4 vCPUs (Intel Xeon).", "Our DFT code, r²SCAN single point with band energies, 3 runs (2 atoms): from 4 s (7×7×7 k-mesh, bands at 4 k-points) to 7 s (6×6×6 k-mesh, bands at 45 k-points) on 4 vCPUs, summing to 17 s.", "Our DFT code, HSE06 single point with band energies (2 atoms, 7×7×7 k-mesh, bands at 2 k-points): 11 s on 16 vCPUs (AMD EPYC).", "Our DFT code, r²SCAN DFPT Γ-point phonons, permittivity and Born charges with their ground state (2 atoms, 432 k-points, 2,000-point k-mesh for the density and further k-points of its own for the field's response): 14 s on 4 vCPUs (AMD EPYC).", "pydefect, finite-size charge corrections, 15 runs: 2 to 3 s each on 4 vCPUs (Intel Xeon), summing to 32 s.", "Its runs, timed or not, include those on the perfect crystal, and the semilocal search for the defect's structures."]}}